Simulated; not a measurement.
{"formula": "Ba3Bi2Te2S4", "space_group": "R-3m", "property": "Bader charges", "method": {"name": "r²SCAN+rVV10, with Bader's analysis of the density", "program": "our DFT code", "known_error": "In our tests on over 100 crystals, our DFT code's and VASP's mean charges of an element differed by 0.01 e in the median, and by about 0.3 e at most, in perchlorates, where our DFT code's match a calculation with all the electrons."}, "notes": ["Sites are numbered by element in the order of the structure's list, and are given only where an element's atoms differ by 0.05 e or more.", "A Bader charge is not an oxidation state: in a salt it's usually smaller, and in an alloy it also counts how the atoms share the space.", "Our own script averages the atoms' charges, and gives any maximum of the density on a bond between two like atoms of a non-metal or metalloid to those atoms.", "The values leave out spin–orbit coupling.", "The remaining notes are on the crystal's structure and ground state.", "The ground state's two gaps alone don't show whether spin–orbit coupling has inverted the bands.", "Without spin–orbit coupling, the gap in r²SCAN+rVV10 of a compound of Pb, Bi or Po can be far wider than the real one, as it is in PbTe and Bi₂Te₃.", "With spin–orbit coupling a gap in r²SCAN+rVV10 is usually too narrow, unless the bands are inverted, so it needn't be nearer the real one than the gap without."], "values": {"mean_charges_e": {"Ba": 1.45, "Bi": 0.96, "Te": -0.46, "S": -1.34}, "charges_of_unlike_sites_e": {"S1": -1.22, "S2": -1.45}, "mean_basin_volumes_Å3": {"Ba": 27.1, "Bi": 26.6, "Te": 42.5, "S": 34.0}}, "structure": {"cell": {"a": 4.408, "c": 63.337}, "sites": [["Ba", "3a", 0, 0, 0], ["Ba", "6c", 0, 0, 0.2737], ["Bi", "6c", 0, 0, 0.4491], ["Te", "6c", 0, 0, 0.1907], ["S", "6c", 0, 0, 0.0885], ["S", "6c", 0, 0, 0.3631]], "relaxed_in": "r²SCAN+rVV10", "starting_structure": "a calculated one, made by putting other elements into a structure from the Materials Project or the Crystallography Open Database and relaxing it with the learned potential PET-OMat"}, "ground_state": {"method": "r²SCAN+rVV10", "program": "our DFT code", "energy_above_hull_meV_per_atom": 29, "magnetic_order": "none"}, "run_times": {"this_property": ["Our DFT code, r²SCAN+rVV10 single point with Bader charges (11 atoms, 169 k-points): 33 s on 4 vCPUs (AMD EPYC)."]}}